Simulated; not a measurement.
{"step": "AlI3* → AlI2* + I*", "covered_by": "CO*, 8 in the cell, or 8.5 a nm²", "face": "NiAl(110)", "about": "Part of a network of reactions for the thermal atomic layer deposition of NiAl on itself. The slab was cut from the crystal at rev-vdW-DF2's lattice (a = 2.881 Å), and is 6.2 Å thick, with its lowest 50% of atoms held and Al and Ni outermost. In rev-vdW-DF2 it had the lowest surface energy of 8 endings of 5 low-index faces that aren't polar, each in its smallest cell, at chemical potentials midway between those of the film's equilibria with its two neighbouring solids. In rev-vdW-DF2's tests of this slab with Cl, CO and an adatom, a finer k-mesh than the energies' moved an energy of adsorption by up to 0.02 eV (1.2%), a wider cell (where the site was the same) by 0.01 eV (1.1%), and more held layers by 0.04 eV (2.9%), where the percentages are of those energies' mean size.", "method": "Plane-wave PAW DFT in our DFT code. rev-vdW-DF2 made the structures and vibrations, from starts that learned potentials proposed, and r²SCAN+rVV10, optB88-vdW and RPBE are single points on those structures. optB88-vdW is close kin to rev-vdW-DF2, so their agreement shows little. RPBE has no dispersion, so it binds large fragments too weakly, to the slab and to each other. A star marks what is adsorbed. Energies are electronic, with no zero-point energy unless they say so. PET-MAD ran with D3 dispersion. The slab is Al32Ni32, with its lowest 32 atoms held, in a cell of 0.94 nm² by 25 Å, with a dipole correction. Its k-mesh is 2×2 shifted for structures and 3×3 for energies, which are extrapolated from a Gaussian smearing of 0.2 eV. Each energy had a search for lower electronic states. rev-vdW-DF2's also tested for a magnet, and the other methods have spin only where it found one. In a bond or a structure the slab's atoms are marked (s) and the layer's (l), and z is from the slab's highest atom under the layer alone. Atoms count as bonded within 1.22 times the sum of their covalent radii plus 0.1 Å, and hollows of different stacking aren't told apart. Wavenumbers are with the slab held still, so by the reduced mass the stretch of a bond to one of its atoms is too low, by up to about half where that atom is much the lighter. The layer is held still too, so the stretch of a heavy atom's bond to one of its light atoms can be several times too low. The layer's copies are spectators, and whatever the equation names is added to them. Every structure has that same count, which stay whole on the slab but are arranged anew, and its energy is taken against the layer alone, as its own search arranged it, which needn't be the lowest way. What is added can squeeze the spectators into the rest of a small cell, which can cost more than on a wide face at this coverage. Only a metal atom that is added, bare or in a complex, may bond to spectators, and not if one of its ligands is their like. Any other bond to one counts as another species, and so as another step. Whether such a layer would form, or last at a process's temperature, isn't tested here. Each reactant and product is at its lowest found, in a cell of its own with the whole layer. But AlI3* was sought by landing the free molecule, so a lower form may lie behind a barrier. A path may pass through such a form, and the values still count from the given one.", "the_layer_alone_in_rev-vdW-DF2": {"copies_by_their_bonds": {"C to 1 Ni": 8}}, "search": "The learned potential PET-MAD began 18 scans and 40 guesses with the bonds half made, tried tops in 64 further arrangements of the spectators, and refined the lowest. DFT tried 3 of its lowest paths, and a lower one may exist. Moves between sites, of the spectators too, are taken to be faster than the step.", "known_errors": ["Against 15 barriers of small molecules on Ru, Rh, Ir and NiAl, derived from measurements (three are those of functionals that match molecular beams, one of them RPBE), the mean absolute error was 0.41 eV (46% of the mean size) in rev-vdW-DF2, 0.50 (55%) in r²SCAN+rVV10, 0.35 (39%) in optB88-vdW and 0.16 (18%) in RPBE. On average rev-vdW-DF2 put the 7 from the gas 0.56 eV (77%) too low, the 5 splittings on the surface 0.29 eV (31%) too low and the 3 recombinations 0.28 eV (22%) too high. In rev-vdW-DF2, 29 differences between them of over 0.2 eV (0.87 on average) were 58% off, and 86% had the right sign. So rev-vdW-DF2 missed our pass mark (0.2 eV and 25%, with differences under 50% off and 85% right in sign). RPBE met it. Trends between faces are barely tested. No measured case had a halogen, a precursor or a large ligand, or was on Mo or a silicide.", "In all 26 whole reactions that were checked against tabulated enthalpies (of metal halides, carbonyls and RuO₄), all four methods put the way from the gaseous precursor to the film too far uphill, by a mean 1.6 to 1.9 eV a molecule (47% to 57% of the mean size). Their spread doesn't show this error, and how it's shared among the steps is unknown.", "That check is of clean faces. Among spectators only two values were checked, water's binding among O on Ru and CO's barrier to burning among O on Rh (with 0.44 of a layer, against the measured 0.5), and the mean absolute error was 0.18 eV (20% of the mean size) in rev-vdW-DF2, 0.33 (37%) in r²SCAN+rVV10, 0.18 (21%) in optB88-vdW and 0.27 (30%) in RPBE. These are too few for a pass.", "A lower arrangement may exist. A fragment that is no step's reactant has seldom had such a start.", "Of 161 random states and tops on covered faces, a search twice as long from another seed found one lower by over 0.1 eV for 29 (18%), by 1.12 eV at most, and only a higher one for 25. It found one for 1 of the 2 that had none.", "In 14 random cases with no spin in the narrower cells, VASP's r²SCAN+rVV10 gave the saddles' heights over their two ends within 0.008 eV of this program's on average (1.0% of their mean size), and 0.04 eV at worst."], "outcome": "The top is a saddle that was converged on DFT's forces, with a negative curvature along its mode. DFT relaxations from its two sides gave the structures before and after it. Those could stop at 0.05 eV/Å, so either may be a shelf and no true minimum.", "top_above_the_reactants_eV": {"covered": {"rev-vdW-DF2": 0.67, "r²SCAN+rVV10": 0.72, "optB88-vdW": 0.68, "RPBE": 1.59, "range": "0.92 eV, 101% of their mean size (0.05 eV without RPBE)"}, "clean": {"r²SCAN+rVV10": -0.22, "optB88-vdW": -0.05, "RPBE": -0.09}}, "top_above_the_free_molecule_eV": {"covered": {"rev-vdW-DF2": 0.15, "r²SCAN+rVV10": 0.1, "optB88-vdW": -0.06, "RPBE": 2.0, "range": "2.06 eV, 357% of their mean size (0.21 eV without RPBE)", "signs": "differ"}, "clean": {"rev-vdW-DF2": -2.16, "r²SCAN+rVV10": -2.44, "optB88-vdW": -2.12, "RPBE": -0.92}}, "rise_of_the_top_from_the_clean_face_eV": {"r²SCAN+rVV10": 2.54, "optB88-vdW": 2.06, "RPBE": 2.92, "signs": "agree"}, "rates": {"about": "By transition-state theory, at kT/h over the highest in free energy of the top and the two sides, with no tunnelling, diffusion or count of equivalent paths. Where two fragments meet, a constant is per site, and is to be multiplied by both coverages. The adsorbate's atoms vibrate harmonically on a rigid slab, with imaginary modes and those under 50 cm⁻¹ raised to that, which understates the entropy of what is loosely bound. They leave out the layer's own vibrations and the entropy of its arrangements. The products apart have no energy here, so no rise to them is counted.", "°C": [200, 300, 400], "forward": {"rev-vdW-DF2_zero_point_change_to_the_top_eV": 0.0, "rev-vdW-DF2_prefactor_over_the_top_at_300_°C_per_s": "5.0e+11", "log10_rate_constant_per_s": {"rev-vdW-DF2": [4.5, 5.8, 6.7], "r²SCAN+rVV10": [4.0, 5.3, 6.3], "optB88-vdW": [4.4, 5.7, 6.5], "RPBE": [-5.2, -2.3, -0.2], "range": [9.7, 8.1, 6.9], "range_without_RPBE": [0.5, 0.5, 0.4]}}, "from_the_gas": {"about": "Of an ideal gas that is trapped at every collision, and then either leaves or takes this step, on 15 sites a nm². It assumes a free way to where the path begins, which may be a ready hole in the layer, so the real chance may be orders of magnitude lower.", "collisions_per_site_and_s_at_10_Pa": [4000.0, 3600.0, 3400.0], "log10_chance_per_collision_if_the_way_in_is_free": {"rev-vdW-DF2": [-7.8, -7.4, -7.0], "r²SCAN+rVV10": [-7.3, -6.9, -6.6], "optB88-vdW": [-5.7, -5.6, -5.5], "RPBE": [-27.6, -23.6, -20.9], "range": [21.9, 18.0, 15.4], "range_without_RPBE": [2.1, 1.8, 1.5]}}}, "in_rev-vdW-DF2": {"apart": {"AlI3*": "it lies clear of the slab; Al to a spectator's O"}, "along_the_path": {"before": {"eV_against_the_top_on_the_structures_mesh": -0.53, "parting_Al1–I3_Å": 2.64, "bonded": "I to 1 Al; Al to a spectator's O"}, "top": {"eV_against_the_top_on_the_structures_mesh": 0.0, "parting_Al1–I3_Å": 3.48, "bonded": "I to 1 Al; Al to a spectator's O (×2)"}, "after": {"eV_against_the_top_on_the_structures_mesh": -0.2, "parting_Al1–I3_Å": 4.66, "bonded": "I to 2 Al; Al to a spectator's O (×2)"}}, "at_the_top": {"bonds_to_the_slab_Å": {"I3–Al(s)": [2.67]}, "own_bonds_Å": {"Al1–I2": 2.48, "Al1–I4": 2.51}, "bader_charge_e": 0.37, "bader_charges_e": {"Al1": 2.25, "I2": -0.66, "I3": -0.58, "I4": -0.65}, "work_function_eV": {"the_layer_alone": 5.56, "with_it": 5.88}, "wavenumbers_cm-1": "10i 22 31 50 59 69 88 106 128 165 387 417", "to_the_nearest_spectators_Å": ["Al1–O(l) 1.83", "Al1–O(l) 2.04", "I3–C(l) 3.21"], "structure_Å": "Al1 0.00 0.00 3.99; I2 -1.33 1.37 5.57; I3 3.27 0.57 2.95; I4 1.30 -1.82 5.14; Al(s) 3.29 0.36 0.29; O(l) -0.03 1.05 2.49; O(l) -0.95 -1.36 2.80; C(l) 2.01 3.21 1.63"}}, "notes": ["AlI3* is bound differently on the clean face (Al to 2 Al and 1 Ni; I to 1 Al (×2); I to 1 Ni), so the two faces' values are of unlike states.", "On the clean face, the Al–I distance is already 3.45 Å in the minimum before the saddle, which is past what counts as a bond. ", "The two faces' tops are bound in unlike ways, so their difference includes a change of path.", "Where a top lies below the reactants or the products, the barrier is only the rise to the higher of those.", "In RPBE the reactant lies above the free molecule at this structure, so barriers and rates from that state mean little there."], "doubts": ["The barrier to getting through the layer from the gas has no estimate here, and may be what limits this step.", "Some of these results are doubtful; see the notes after them."], "notes_on_the_results": {"doubts": ["On PET-MAD 35 of 112 starts of AlI3* on the clean face broke up, so it may split as it lands. Its state is only the lowest that stayed whole."]}, "run_times": ["a search for a fragment's layers with the learned potential PET-MAD (104 atoms): 2,151 s on 16 vCPUs (AMD EPYC).", "anneals by molecular dynamics, and relaxations with a learned potential, and not DFT (80 atoms): 96 s on one shared H100.", "relaxations with a learned potential, and not DFT (80 atoms): 1 s on one shared H100.", "rev-vdW-DF2 relaxation of a slab in our DFT code, 5 runs (80 atoms): 74 to 118 s each on 16 vCPUs (AMD EPYC).", "rev-vdW-DF2 single point on a slab in our DFT code, with a search for lower electronic states, 4 runs (80 to 84 atoms): 23 to 725 s each on 16 vCPUs (AMD EPYC, Intel Xeon).", "a search for a fragment's poses with the learned potential PET-MAD (68 atoms): 404 s on 16 vCPUs (AMD EPYC).", "a search for a step's saddles with the learned potential PET-MAD, 2 runs (68 to 84 atoms): 650 to 997 s each on 16 vCPUs (AMD EPYC, Intel Xeon).", "a search for a fragment's poses among spectators with the learned potential PET-MAD (84 atoms): 516 s on 16 vCPUs (Intel Xeon).", "rev-vdW-DF2 search for a saddle and its ends in our DFT code, with the learned potential PET-MAD choosing the steps (84 atoms): 1,312 s on 16 vCPUs (AMD EPYC).", "r²SCAN+rVV10 single point on a slab in our DFT code, with a search for lower electronic states, 2 runs (80 to 84 atoms): 148 to 186 s each on 16 vCPUs (AMD EPYC, Intel Xeon).", "optB88-vdW single point on a slab in our DFT code, with a search for lower electronic states, 2 runs (80 to 84 atoms): 31 to 35 s each on 16 vCPUs (AMD EPYC).", "RPBE single point on a slab in our DFT code, with a search for lower electronic states, 2 runs (80 to 84 atoms): 32 to 49 s each on 16 vCPUs (AMD EPYC, Intel Xeon).", "rev-vdW-DF2 force constants of an adsorbate by finite differences in our DFT code (84 atoms): 217 s on 16 vCPUs (AMD EPYC)."]}